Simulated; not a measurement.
{"formula": "FeCuSb", "space_group": "R3m", "property": "relaxed structure and formation energy", "method": {"name": "r²SCAN", "program": "dft", "known_error": "On magnetic metals in our tests, it missed measured formation enthalpies by 0.08 eV per atom and volumes by 2% on average. Its competing phases and elements may have used any of our builds. Put on one zero, their energies agreed within 0.13 meV per atom in nine of ten, but about one magnetic run in fifty ended in another state."}, "notes": ["A learned potential took the relaxation's first steps, and DFT finished it. No distortion of lower symmetry was looked for, except any that an order of spins or orbitals brings, so the crystal may be unstable against one.", "The values with spin–orbit coupling rest on a further run, with no atom moved and the spins started along c. All the others leave it out.", "The hull is built from a list of measured and predicted phases of these elements, in the same method. Most of those were relaxed by a learned potential and then loosely by DFT, which in a few left the potential's cell as it was.", "In our tests the cohesive energies of 22 transition metals missed by 0.4 eV per atom on average, and a compound carries its elements' errors in proportion.", "The states at the Fermi level are averaged over about 0.1 eV.", "A label such as Fe1 counts that element's sites, in the structure's order.", "The formation energy is relative to ferromagnetic bcc Fe, fcc Cu and rhombohedral Sb.", "Our list of phases has no other structure of this formula, so none was compared.", "r²SCAN puts the magnetic metals Cr, Fe and Co too low in energy beside many of their compounds, so one that has been made can seem unstable, most of all where that element is among its competing phases. In our tests, the formation energies of CoSb, Co₂P, Zr₂Co, HfCo₂, FeGe, FeSi and Cr₃Si lay about 0.1 to 0.2 eV per atom above measured ones, but those of Pt's alloys with Cr or Fe (CrPt₃, FePt, FePt₃ and Fe₃Pt) lay about as far below.", "r²SCAN can give a metal moments that are too large, or that the real one lacks, and can choose the wrong order."], "values": {"formation_energy_eV_per_atom": 0.097, "energy_above_hull_meV_per_atom": 97, "cohesive_energy_eV_per_atom": 3.6, "band_gap_eV": 0.0, "states_at_fermi_level_per_eV_per_atom": 0.52, "unenhanced_sommerfeld_coefficient_mJ_per_K2_per_mol_of_atoms": 1.23, "density_g_per_cm3": 8.01, "volume_Å3_per_atom": 16.67, "magnetic_order": "ferromagnetic", "kind_of_order_is_decided_in_this_method": true, "net_moment_μB_per_formula_unit": 2.77, "formation_energy_with_spin_orbit_eV_per_atom": 0.1, "band_gap_with_spin_orbit_eV": 0.0, "states_at_fermi_level_with_spin_orbit_per_eV_per_atom": 0.5, "dimensions_of_bonding": 3, "is_polar": true, "nearest_neighbours_Å": {"Fe–Fe": 2.48, "Fe–Cu": 2.55, "Cu–Cu": 2.56, "Cu–Sb": 2.64, "Fe–Sb": 2.64}, "neighbours": {"Fe1": "3 Fe at 2.48 Å, 3 Cu at 2.55 Å and 6 Sb (3 at 2.99 and 3 at 3.12 Å)", "Fe2": "3 Fe at 2.48 Å, 4 Cu (1 at 2.61 and 3 at 2.86 Å) and 4 Sb (3 at 2.64 and 1 at 2.69 Å)", "Cu1": "1 Cu at 2.56 Å, 1 Fe at 2.61 Å and 6 Sb (3 at 2.79 and 3 at 2.82 Å)", "Cu2": "6 Fe (3 at 2.55 and 3 at 2.86 Å), 1 Cu at 2.56 Å and 4 Sb (3 at 2.64 and 1 at 2.69 Å)", "Sb1": "6 Cu (3 at 2.64 and 3 at 2.79 Å) and 4 Fe (1 at 2.69 and 3 at 3.12 Å)", "Sb2": "6 Fe (3 at 2.64 and 3 at 2.99 Å) and 4 Cu (1 at 2.69 and 3 at 2.82 Å)"}, "shortest_distances_of_other_pairs_Å": {"Sb–Sb": 3.79}, "lowest_mixture_of_other_formulas": [{"formula": "Cu", "share_of_atoms": 0.333}, {"formula": "Fe", "share_of_atoms": 0.333}, {"formula": "Sb", "share_of_atoms": 0.333}], "energy_above_that_mixture_meV_per_atom": 97}, "measured": ["Measured on CuFeSb (P4/nmm): saturation moment per atom 0.5667 μB (polycrystal, 2 K, SQUID magnetometry)."], "structure": {"cell": {"a": 4.139, "c": 20.225}, "sites": [["Fe", "3a", 0, 0, 0], ["Fe", "3a", 0, 0, 0.3668], ["Cu", "3a", 0, 0, 0.4956], ["Cu", "3a", 0, 0, 0.6221], ["Sb", "3a", 0, 0, 0.2338], ["Sb", "3a", 0, 0, 0.7553]], "relaxed_in": "r²SCAN", "before_relaxation": {"source": "a calculated one from the Alexandria database", "space_group": "R3m", "cell": {"a": 4.137, "c": 20.174}, "sites": [["Fe", "3a", 0, 0, 0], ["Fe", "3a", 0, 0, 0.3613], ["Cu", "3a", 0, 0, 0.4907], ["Cu", "3a", 0, 0, 0.619], ["Sb", "3a", 0, 0, 0.2295], ["Sb", "3a", 0, 0, 0.7522]]}}, "run_times": {"relaxation_and_ground_state": ["The learned potential PET-OMat, first guess at the structure, which DFT may not use (6 atoms): 11 s on 4 vCPUs (AMD EPYC).", "r²SCAN single point, 9 runs: from 10 s (6 atoms, 500 k-points, light settings) to 71 s (12 atoms, 256 k-points, spin-polarised, light settings) on 4 vCPUs (Intel Xeon), summing to 5.2 min.", "r²SCAN single point, 9 runs (spin-polarised): from 11 s (12 atoms, 256 k-points, light settings) to 3.0 min (24 atoms, 256 k-points, light settings) on 16 vCPUs, summing to 8.5 min.", "r²SCAN relaxation, 4 runs (spin-polarised): from 7 s (6 atoms, 500 k-points, 5 steps) to 91 s (24 atoms, 120 k-points, 5 steps) on 16 vCPUs, summing to 3.0 min.", "r²SCAN single point with band energies (6 atoms, 864 k-points, bands at 213 k-points, spin-polarised): 25 s on 16 vCPUs (Intel Xeon).", "r²SCAN single point with density of states (6 atoms, 196 k-points, 1,568-point k-mesh for the density of states, spin-polarised): 88 s on 4 vCPUs (Intel Xeon).", "r²SCAN+SOC single point with density of states (6 atoms, 196 k-points, 1,568-point k-mesh for the density of states): 39 s on 16 vCPUs (Intel Xeon).", "Together these used 3.8 vCPU-hours."]}}